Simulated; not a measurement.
{"formula": "Cs2NpBr5Cl", "space_group": "I4mm", "property": "Bader charges", "method": {"name": "r²SCAN+U (U = 1 eV on Np), with Bader's analysis of the density", "program": "our DFT code", "known_error": "In our tests on over 100 crystals, our DFT code's and VASP's mean charges of an element differed by 0.01 e in the median, and by about 0.3 e at most, in perchlorates, where our DFT code's match a calculation with all the electrons."}, "notes": ["A Bader charge is not an oxidation state: in a salt it's usually smaller, and in an alloy it also counts how the atoms share the space.", "Our own script averages the atoms' charges, and gives any maximum of the density on a bond between two like atoms of a non-metal or metalloid to those atoms.", "The values leave out spin–orbit coupling.", "The remaining notes are on the crystal's structure and ground state.", "The ground state's moments on neptunium are the spins alone, without the orbital moments that spin–orbit coupling brings. The real moments on neptunium, and their order, may be quite different, or they may vanish.", "With spin–orbit coupling a gap in r²SCAN+U is usually too narrow, so it needn't be nearer the real one than the gap without.", "r²SCAN+U can choose the wrong magnetic order, or give one to a crystal that really has none."], "caution": "The crystal's structure or ground state is in some doubt; see the notes after the results.", "structure": {"cell": {"a": 7.887, "c": 11.076}, "sites": [["Cs", "4b", 0, 0.5, 0], ["Np", "2a", 0, 0, 0.2484], ["Br", "2a", 0, 0, 0.4985], ["Br", "8c", 0.2485, 0.2485, 0.2503], ["Cl", "2a", 0, 0, 0.014]], "relaxed_in": "r²SCAN+U (U = 1 eV on Np)", "starting_structure": "a calculated one from the Alexandria database"}, "values": {"mean_charges_e": {"Cs": 0.88, "Np": 2.18, "Br": -0.65, "Cl": -0.68}, "mean_basin_volumes_Å3": {"Cs": 40.7, "Np": 19.1, "Br": 41.1, "Cl": 36.4}}, "ground_state": {"method": "r²SCAN+U", "program": "our DFT code", "energy_above_hull_meV_per_atom": 2, "magnetic_order": "antiferromagnetic", "kind_of_order_is_decided_in_this_method": false}, "notes_on_the_results": {"notes": ["The remaining notes are on the crystal's structure and ground state.", "The magnetic order is undecided, since the lowest states are too close to rank with confidence. The spins lie 7.9 Å or more apart and hardly couple, so they would be paramagnetic at all but the lowest temperatures.", "The gap depends on the order: in r²SCAN+U and on the same k-points, another state, with a net moment of 3.0 μB per formula unit, has a gap that is 0.14 eV narrower."]}, "run_times": {"this_property": ["Our DFT code, r²SCAN+U single point with Bader charges (18 atoms, 64 k-points, spin-polarised): 1.7 min on 16 vCPUs (Intel Xeon)."]}}